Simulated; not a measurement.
{"formula": "NaLi2AsS4", "space_group": "I-42m", "property": "refractive index and optical absorption", "method": {"name": "r²SCAN by independent particles, moved to HSE06's gap, without excitons, local fields, phonons or spin–orbit coupling", "program": "dft", "known_error": "In our tests on 54 crystals with direct gaps over 1.2 eV, it missed the refractive index measured below the gap by 3% on average, while Abbe numbers were about a quarter too high, and absorption near the edge was often only half the measured."}, "notes": ["The onsets share the error of HSE06's gap. In our tests on 150 semiconductors to which it gave 1 to 4 eV, HSE06 missed the measured gap by 0.3 eV on average, and was up to about 1 eV too narrow in ionic ones.", "Coordinates of k are in the reciprocal axes of the conventional cell.", "The remaining notes are on the crystal's structure and ground state.", "The gap in r²SCAN is typically 20 to 30% too narrow, by our tests."], "values": {"refractive_index_at_long_wavelengths": 2.11, "electronic_permittivity": 4.45, "refractive_index_at_589_nm": 2.2, "refractive_index_at_589_nm_by_polarisation": {"across c": 2.21, "along c": 2.16}, "birefringence_at_long_wavelengths": 0.042, "birefringence_at_589_nm": 0.049, "abbe_number": 17, "onset_of_direct_absorption_at_1_per_μm_eV": 3.67, "onset_above_band_gap_eV": 0.64, "onset_of_direct_absorption_at_10_per_μm_eV": 3.96, "direct_absorption_at_589_nm_per_μm": 0, "efficiency_of_an_ideal_solar_cell_0.5_μm_thick_by_direct_absorption_percent": 0.9}, "structure": {"cell": {"a": 6.32, "c": 8.416}, "sites": [["Na", "2a", 0, 0, 0], ["Li", "4d", 0, 0.5, 0.25], ["As", "2b", 0, 0, 0.5], ["S", "8i", 0.201, 0.201, 0.3546]], "relaxed_in": "r²SCAN", "starting_structure": "a calculated one from the Alexandria database"}, "ground_state": {"method": "r²SCAN", "program": "dft", "energy_above_hull_meV_per_atom": 0, "magnetic_order": "none"}, "notes_on_the_results": {"notes": ["Every transition is moved up by 0.78 eV, which makes the least direct gap 3.03 eV, as in HSE06. That is also its band gap.", "The transition across r²SCAN's least direct gap, at the zone-boundary point k = (0, 0, 1), is forbidden or nearly so: its Kane energy 2|p|²/m is under 0.01 eV. The first transition at that point whose mean Kane energy is 1 eV or more lies 2.19 eV higher.", "Direct absorption that is under 1 per μm, but can still matter in a thick piece, begins at the least direct gap of 3.03 eV.", "The polarisations' onsets lie close together: their spread, from where one reaches 1 per μm to where all do, is 0.02 eV.", "Up to 10 eV, the mean ε₂, smoothed by 0.1 eV, has peaks of 4.6 at 4.8 eV, 7.1 at 6.6 eV, 6.4 at 7.5 eV and 6.7 at 9.5 eV.", "Sunlight (AM1.5G) offers 1.7 mA/cm² above the band gap of 3.03 eV, of which a film 500 nm thick on a mirror, with no reflection at its front, absorbs 0.4. With only the radiative loss of a perfect absorber with that gap, a film's efficiency would be 0.9%."]}, "run_times": {"this_property": ["HSE06 single point with band energies (8 atoms, 75 k-points, bands at 4 k-points): 14 s on 16 vCPUs (Intel Xeon).", "r²SCAN single point with independent-particle optics (8 atoms, 5×5×5 k-mesh, 60 bands, k·p interpolation between the k-points): 28 s on 4 vCPUs (Intel Xeon).", "r²SCAN single point with independent-particle optics (8 atoms, 5×5×5 k-mesh, 1 k-point for the optics, 14 empty bands): 10 s on 4 vCPUs (Intel Xeon).", "Together these used 6.3 vCPU-minutes."]}}